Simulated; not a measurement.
{"formula": "MgCN2", "space_group": "R-3m", "property": "point defect", "of": {"defect": "Mg vacancy"}, "method": {"name": "HSE06 supercell at one k-point, with the atoms held where r²SCAN left them after a search in PBEsol, and corrected for its size", "program": "VASP 6.6.1, with our DFT code for the band gap and the permittivities, and pydefect 0.10.1 for the correction", "known_error": "This sort of defect wasn't checked systematically, but donors' levels deeper than 0.1 eV were 0.3 eV from measured ones on average, and anion vacancies' 0.5 eV; it binds localised holes less deeply than our study in r²SCAN, by up to 2 eV in the widest gaps."}, "notes": ["Charges from +2 to −2 were calculated, in a supercell of 60 atoms whose images lie 9.5 Å apart. There, at one mean-value k-point, away from Γ, VASP relaxed 26 defect structures with PBEsol, and then, with r²SCAN, the best at each charge that the defect held. A relaxation stops, often at its first step in the second functional, once it is predicted to gain under 4 meV more in the first or 8 meV in the second, and that gain is counted. One that runs out of steps may have up to 50 meV left. The size correction (after Kumagai and Oba) uses a static permittivity of 6.1 to 12.1 by axis.", "At a charge of 0 or above, the vacancy's holes can bond the anions around it in many ways. So further starting structures brought those anions together, or moved one towards the empty site. The most promising new structures, if any, were also relaxed in r²SCAN, and count where it finds them clearly lower. A still lower one isn't ruled out.", "The remaining notes are on the crystal's structure and ground state.", "The gap in r²SCAN is typically 20 to 30% too narrow, by our tests."], "caution": "Some of these results are doubtful; see the notes after them.", "structure": {"cell": {"a": 3.264, "c": 14.125}, "sites": [["Mg", "3a", 0, 0, 0], ["C", "3b", 0, 0, 0.5], ["N", "6c", 0, 0, 0.4134]], "relaxed_in": "r²SCAN", "starting_structure": "a calculated one from the Materials Project"}, "values": {"host_band_gap_eV": 5.08, "stable_charges": [0, -1, -2], "further_charges_may_be_stable": true, "transition_levels": [{"charges": "0/-1", "above_valence_band_eV": null, "below_conduction_band_eV": null}, {"charges": "-1/-2", "above_valence_band_eV": 0.93, "below_conduction_band_eV": 4.15}]}, "ground_state": {"method": "r²SCAN", "program": "our DFT code", "energy_above_hull_meV_per_atom": 0, "magnetic_order": "none"}, "notes_on_the_results": {"notes": ["VASP then ran HSE06 on two of the defect's structures and on the perfect cell, with the atoms held. Those are the states that were stable in r²SCAN or might become so, and the hybrid hasn't tested any other charge. The valence-band top is the perfect cell's highest level, moved by r²SCAN's step from its k-point to the true top, and the gap of 5.1 eV is HSE06's by our DFT code.", "As the Fermi level rises through the gap, the defect's charge goes from 0 to −1, then −2. (0/−1) isn't settled: at a charge of 0, a further hole may well be held like the one before it, but this method can't show by how much. (−1/−2) lies 0.93 eV above the valence-band top and 4.15 eV below the conduction-band bottom. It isn't known whether the defect can turn positive.", "Counting from the valence-band top, the study from r²SCAN's energies, in the same gap, has (0/−1) not settled; (−1/−2) at 1.69 eV. That study's energy at a charge of −1 isn't plain r²SCAN's, whose self-interaction tends to spread a carrier. The trapped hole's energy is taken from its orbital, as calculated in the same structure without that carrier.", "At a charge of −2, its 6 nearest N (at first 2.20 Å away) move about 0.25 Å outwards. At a charge of −1, with one unpaired electron and 54% of the atoms' spin on two N, its 6 nearest N (at first 2.20 Å away) move about 0.2 Å outwards.", "With self-interaction taken out, the study in r²SCAN traps a hole 1.69 eV from the valence-band top, at a charge of −1. Methods can differ by half an eV or more on such a carrier, even on one structure.", "HSE06 often makes so wide a gap too narrow, by a few tenths of an eV or, in the widest, by over 2 eV, so levels may lie further from one edge or both than is given, and one just inside the true gap may be missed.", "The remaining notes are on the crystal's structure and ground state.", "Learned potentials relaxed some other structures of this formula and put them higher, and DFT didn't calculate them, so one may still be lower."]}, "run_times": {"this_property": ["Our DFT code, r²SCAN single point (4 atoms, 196 k-points): 2 s on 4 vCPUs (AMD EPYC).", "Our DFT code, HSE06 single point with band energies (4 atoms, 108 k-points, bands at 3 k-points): 5 s on 16 vCPUs (AMD EPYC).", "Our DFT code, r²SCAN single point with band energies (4 atoms, 392 k-points, bands at 4 k-points): 2 s on 4 vCPUs (AMD EPYC).", "Our DFT code, r²SCAN DFPT Γ-point phonons, permittivity and Born charges with their ground state (4 atoms, 196 k-points, further k-points of its own for the field's response): 5 s on 4 vCPUs (AMD EPYC).", "pydefect, finite-size charge corrections, 34 runs: 2 to 3 s each on 4 vCPUs, summing to 76 s.", "Its runs, timed or not, include those on the perfect crystal, and the semilocal search for the defect's structures."]}}